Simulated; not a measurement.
{"formula": "NiZr2N2", "space_group": "I4/mmm", "property": "plasma frequency and Fermi velocity", "method": {"name": "r²SCAN", "program": "The DFT code and BoltzTraP2 26.3.1", "known_error": "In our tests on 28 metals, its plasma frequencies missed the measured ones by 13% in the median and were mostly too high, most of all in the magnets Fe and FeSn, at 1.7 and 2.6 times the measured."}, "notes": ["BoltzTraP2 interpolated the bands from 278 irreducible k-points. The sums over the Fermi surface are at 300 K, without spin–orbit coupling. The plasma frequency is Drude's, unscreened. All electrons are taken to have one mean free path λ, which isn't calculated. Correlations that make electrons heavier are left out."], "structure": {"cell": {"a": 3.206, "c": 11.741}, "sites": [["Ni", "2a", 0, 0, 0], ["Zr", "4e", 0, 0, 0.3539], ["N", "4e", 0, 0, 0.1628]], "relaxed_in": "r²SCAN", "starting_structure": "a calculated one, made by putting other elements into a structure from the Materials Project or the Crystallography Open Database and relaxing it with the learned potential PET-OMat"}, "values": {"plasma_frequency_eV": 4.75, "rms_fermi_velocity_1e5_m_per_s": 5.14, "resistivity_times_mean_free_path_1e-16_ohm_m2": 12.0, "lowest_plasma_frequency_eV": 3.59, "highest_plasma_frequency_eV": 5.23, "resistivity_times_mean_free_path_along_best_axis_1e-16_ohm_m2": 10.5, "resistivity_times_mean_free_path_along_worst_axis_1e-16_ohm_m2": 16.6}, "ground_state": {"method": "r²SCAN", "program": "dft", "energy_above_hull_meV_per_atom": 2, "magnetic_order": "none"}, "notes_on_the_results": {"notes": ["The plasma frequency is 5.23 eV in the ab plane and 3.59 along c, with a root mean square of 4.75. On their own k-mesh, these sums have 0.39 states per eV and atom at the Fermi level.", "The resistivity times λ is 10.5 × 10⁻¹⁶ Ω m² in the ab plane and 16.6 along c, with a harmonic mean of 12.0."]}, "run_times": {"this_property": ["r²SCAN single point with band energies, 3 runs (5 atoms, 800 k-points): from 10 s (bands at 117 k-points) to 14 s (bands at 320 k-points) on 4 vCPUs (AMD EPYC), summing to 37 s.", "BoltzTraP2, band interpolation and Boltzmann transport, 2 runs (5 atoms, 3 bands): 7 s (117 irreducible k-points) and 8 s (278 irreducible k-points) on 4 vCPUs (Intel Xeon).", "Together these used 3.5 vCPU-minutes."]}}